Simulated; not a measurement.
{"formula": "Ba3V2O8", "space_group": "R-3m", "property": "relaxed structure and ground state", "method": {"name": "LDA", "program": "dft", "in_general": "The crystal is relaxed with density functional theory in a plane-wave PAW code, using LDA, the local density approximation, with spin. DFT starts from a learned potential's guess (PET-MAD or PET-OMat) where that lies near the starting structure, and from the starting structure too where the guess goes far. A few collinear magnetic orders are tried wherever a moment survives, and the relaxation keeps the starting symmetry unless such an order lowers it. All this is at 0 K, for perfectly ordered crystals, without zero-point energy, spin–orbit coupling, a Hubbard U or long-range dispersion forces.", "caveats": ["Its PAW files were made for PBE, and in tests two programs' LDA formation energies typically differed by 0.01 eV per atom, and by 0.02 in oxides."]}, "structure": {"cell": {"a": 5.652, "c": 20.977}, "sites": [["Ba", "3a", 0, 0, 0], ["Ba", "6c", 0, 0, 0.2047], ["V", "6c", 0, 0, 0.4071], ["O", "6c", 0, 0, 0.3266], ["O", "18h", 0.1635, 0.8365, 0.5652]], "relaxed_in": "LDA", "starting_structure": "a measured one from the Crystallography Open Database", "before_relaxation": {"space_group": "R-3m", "cell": {"a": 5.773, "c": 21.339}, "sites": [["Ba", "3a", 0, 0, 0], ["Ba", "6c", 0, 0, 0.2051], ["V", "6c", 0, 0, 0.4073], ["O", "6c", 0, 0, 0.3282], ["O", "18h", 0.1616, 0.8384, 0.5655]]}}, "values": {"volume_Å3_per_atom": 14.88, "density_g_per_cm3": 5.51, "formation_energy_eV_per_atom": -3.193, "band_gap_eV": 3.82, "least_direct_gap_eV": 3.98, "magnetic_order": "none"}, "measured": ["Measured at an unlisted temperature: a = 5.773 Å and c = 21.339 Å (Solid State Sciences 10, 370, 2008; COD 9017819). The relaxed volume is 5.8% smaller. In the measured cell, the relaxed fractional coordinates put every atom within 0.04 Å of its measured place."], "notes_on_the_results": {"notes": ["Relaxed Ba₃V₂O₈: space group R-3m, 13 atoms in the primitive cell, 14.88 Å³ per atom, 5.51 g/cm³", "Neighbours: Ba1 has 12 O (6 at 2.70 and 6 at 3.27 Å). Ba2 has 10 O (1 at 2.56, 3 at 2.73 and 6 at 2.88 Å). V has 4 O (1 at 1.69 and 3 at 1.70 Å) [VO₄ tetrahedron]. O1 has 1 V at 1.69 Å and 4 Ba (1 at 2.56 and 3 at 3.27 Å). O2 has 1 V at 1.70 Å and 4 Ba (1 at 2.70, 1 at 2.73 and 2 at 2.88 Å). The shortest Ba–V distance is 3.46 Å, Ba–Ba 3.63 Å and V–V 3.90 Å.", "Formation energy: −3.193 eV per atom, from bcc Ba (space group Im-3m), bcc V (space group Im-3m) and O₂ molecules.", "Magnetism: no moments survive from a start with parallel spins.", "Band gap (LDA): 3.82 eV, indirect, from the zone-boundary point k = (0, 0, 1.5) to the zone-boundary point k = (0.5, 0, 0.5). The least direct gap is 3.98 eV, at the zone-boundary point k = (0.5, 0, 0.5). Here k is in the reciprocal axes of the conventional cell."]}, "run_times": {"this_calculation": ["LDA single point, 2 runs (13 atoms): 6 s (196 k-points) and 10 s (4×4×4 k-mesh, spin-polarised) on 4 vCPUs (AMD EPYC).", "LDA relaxation (13 atoms, 4×4×4 k-mesh, 6 steps): 9 s on 4 vCPUs (AMD EPYC).", "LDA single point with band energies, 3 runs (13 atoms, 4×4×4 k-mesh): from 6 s (bands at 11 k-points) to 12 s (bands at 51 k-points) on 4 vCPUs (AMD EPYC), summing to 25 s.", "Together these used 3.3 vCPU-minutes."]}}